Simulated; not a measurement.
{"formula": "Na2CO3", "space_group": "P6_3/mmc", "property": "electric field gradients and quadrupole couplings", "method": {"name": "r²SCAN", "program": "dft", "known_error": "In our tests on 74 crystals, 83 quadrupole couplings of various elements lay typically 10% from the measured ones, and within 25% four times in five, though small ones can be far off."}, "notes": ["The gradients are for atoms at rest. Vzz is the tensor's principal value of largest size. A coupling is the size of eQVzz/h, for the isotope's tabulated quadrupole moment Q (Stone, IAEA, INDC(NDS)-0833, 2021). A site's number counts its element's sites in the structure's order.", "The remaining notes are on the crystal's structure and ground state.", "A real form can lie above another if it is made at high pressure or temperature. DFT can also misrank two forms, as r²SCAN puts rutile above anatase, and hcp Co above bcc.", "The gap in r²SCAN is typically 20 to 30% too narrow, by our tests."], "caution": "Some of these results are doubtful; see the notes after them.", "values": {"sites": {"Na1": {"Vzz_1e21_V_per_m2": -0.44, "asymmetry": 0.0, "Vzz_axis": "along c", "isotope": "23Na", "quadrupole_coupling_size_MHz": 1.1, "highest_NQR_line_MHz": 0.55}, "Na2": {"Vzz_1e21_V_per_m2": 2.05, "asymmetry": 0.0, "Vzz_axis": "along c", "isotope": "23Na", "quadrupole_coupling_size_MHz": 5.15, "highest_NQR_line_MHz": 2.58}, "C": {"Vzz_1e21_V_per_m2": 3.22, "asymmetry": 0.0}, "O": {"Vzz_1e21_V_per_m2": -11.9, "asymmetry": 0.96, "isotope": "17O", "quadrupole_coupling_size_MHz": 7.39, "highest_NQR_line_MHz": 1.97}}}, "structure": {"cell": {"a": 5.216, "c": 6.132}, "sites": [["Na", "2a", 0, 0, 0], ["Na", "2c", "1/3", "2/3", 0.25], ["C", "2d", "1/3", "2/3", 0.75], ["O", "6h", 0.809, 0.618, 0.25]], "relaxed_in": "r²SCAN", "starting_structure": "a calculated one from the Materials Project"}, "ground_state": {"method": "r²SCAN", "program": "dft", "energy_above_hull_meV_per_atom": 27, "magnetic_order": "none"}, "notes_on_the_results": {"notes": ["Where the asymmetry is near 1, Vzz's sign and axis say little.", "The remaining notes are on the crystal's structure and ground state.", "The crystal lies 27 meV per atom above another structure of this formula, one built by analogy with a form of K₂CO₃, in space group P2_1/c."]}, "run_times": {"this_property": ["r²SCAN single point with electric field gradients (12 atoms, 294 k-points): 6 s on 4 vCPUs (AMD EPYC)."]}}